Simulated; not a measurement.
{"formula": "CuGaTeS", "space_group": "Cc", "property": "point defect", "of": {"defect": "Cu vacancy"}, "method": {"name": "DD-RSH-CAM supercell at one k-point, with the atoms held where r²SCAN left them after a search in PBEsol, and corrected for its size", "program": "VASP 6.6.1, with our DFT code for the band gap and the permittivities, and pydefect 0.10.1 for the correction"}, "notes": ["Charges from +1 to −1 were calculated, in a supercell of 48 atoms whose images lie 10.6 Å apart. There, at one mean-value k-point, away from Γ, VASP relaxed six defect structures with PBEsol, and then, with r²SCAN, the best at each charge that the defect held. A relaxation stops, often at its first step in the second functional, once it is predicted to gain under 4 meV more in the first or 8 meV in the second, and that gain is counted. One that runs out of steps may have up to 50 meV left. The size correction (after Kumagai and Oba) uses a static permittivity of 11.8 to 12.9 by axis.", "The remaining notes are on the crystal's structure and ground state.", "r²SCAN puts Cu's and Ag's filled d levels too high, so such a compound's gap is typically 0.6 to 1.1 eV too narrow, and can close."], "caution": "Some of these results are doubtful; see the notes after them.", "structure": {"cell": {"a": 8.021, "b": 8.025, "c": 6.854, "beta": 124.91}, "sites": [["Cu", "4a", 0, 0.1517, 0], ["Ga", "4a", 0.0433, 0.3916, 0.4996], ["Te", "4a", 0.1456, 0.1189, 0.7502], ["S", "4a", 0.1524, 0.3752, 0.2495]], "relaxed_in": "r²SCAN", "starting_structure": "a calculated one from the Open Quantum Materials Database"}, "values": {"host_band_gap_eV": 1.99, "stable_charges": [0, -1], "transition_levels": [{"charges": "0/-1", "above_valence_band_eV": null, "below_conduction_band_eV": null}]}, "ground_state": {"method": "r²SCAN", "program": "our DFT code", "energy_above_hull_meV_per_atom": 40, "magnetic_order": "none"}, "notes_on_the_results": {"notes": ["VASP then ran DD-RSH-CAM on two of the defect's structures and on the perfect cell, with the atoms held. Those are the states that were stable in r²SCAN or might become so, and the hybrid hasn't tested any other charge. The valence-band top is the perfect cell's highest level, moved by r²SCAN's step from its k-point to the true top, and the gap of 2.0 eV is DD-RSH-CAM's by our DFT code. These values leave out spin–orbit coupling, which narrows the ground state's gap by 0.03 eV. DD-RSH-CAM's share of exact exchange falls from 100% at short range to 10% at long range, which is the inverse of the crystal's electronic permittivity, and is half way between at 0.4 Å. In our tests DD-RSH-CAM gives Cu₂O its measured gap, but makes those of CuCl, CuBr and CuI 0.5 to 0.8 eV too wide.", "A carrier is widely spread in the hybrid. In so small a cell its exchange with itself and the size correction then make its level too deep, so that isn't settled. In our tests such acceptors came out 0.15 to 0.35 eV deeper than measured.", "As the Fermi level rises through the gap, the defect's charge goes from 0 to −1. (0/−1) isn't settled, and came out 0.10 eV above the valence-band top and 1.89 eV below the conduction-band bottom. No positive state was found to be stable in the gap.", "Counting from the valence-band top, the study from r²SCAN's energies, in HSE06's gap of 1.6 eV, has (0/−1) shallow, about 0.038 eV from the valence-band top by a hydrogen-like model.", "At a charge of −1, its 2 nearest S (at first 2.29 Å away) move about 0.05 Å outwards, and its 2 nearest Te (at first 2.59 Å away) move about 0.1 Å inwards. At a charge of 0, with one unpaired electron, its 2 nearest S (at first 2.29 Å away) move by under 0.05 Å on average, and its 2 nearest Te (at first 2.59 Å away) move about 0.15 Å inwards.", "At a charge of 0 a carrier has a wide orbital, which in so small a cell gains up to 0.19 eV too much by exchange with itself, so it may be bound that much less."], "on_the_method": {"known_error": "This sort of defect wasn't checked systematically, but donors' levels deeper than 0.1 eV were 0.4 eV from measured ones on average, and anion vacancies' 0.2 eV."}}, "run_times": {"this_property": ["Our DFT code, r²SCAN DFPT permittivity and Born charges with their ground state (8 atoms, 128 k-points, further k-points of its own for the field's response): 2.3 min on 16 vCPUs (AMD EPYC).", "Our DFT code, RPA@r²SCAN dielectric matrix at one q-point with its ground state (8 atoms, 4 k-points, 755 empty bands, 150 eV screening cutoff): 24 s on 16 vCPUs (AMD EPYC).", "Our DFT code, DD-RSH-CAM single point (8 atoms, 80 k-points): 91 s on 16 vCPUs (AMD EPYC).", "Our DFT code, DD-RSH-CAM's screened stand-in single point with band energies (8 atoms, 80 k-points, bands at 4 k-points): 1.9 min on 16 vCPUs (Intel Xeon).", "Our DFT code, r²SCAN single point (8 atoms, 60 k-points): 13 s on 4 vCPUs (AMD EPYC).", "Our DFT code, HSE06 single point with band energies (8 atoms, 80 k-points, bands at 4 k-points): 2.7 min on 16 vCPUs (AMD EPYC).", "Our DFT code, r²SCAN single point with band energies (8 atoms, 5×5×5 k-mesh, bands at 4 k-points): 18 s on 4 vCPUs (AMD EPYC).", "Our DFT code, r²SCAN DFPT Γ-point phonons, permittivity and Born charges with their ground state (8 atoms, 128 k-points, further k-points of its own for the field's response): 3.0 min on 16 vCPUs (AMD EPYC).", "pydefect, finite-size charge corrections, 6 runs: 2 to 3 s each on 4 vCPUs (AMD EPYC), summing to 16 s.", "Its runs, timed or not, include those on the perfect crystal, and the semilocal search for the defect's structures."]}}